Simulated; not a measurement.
{"formula": "CaIr2Al2", "space_group": "P4/nmm", "property": "electric field gradients and quadrupole couplings", "method": {"name": "r²SCAN", "program": "our DFT code", "known_error": "These runs use's own PAW data, which differ from the ground state's."}, "notes": ["The gradients are for atoms at rest. Vzz is the tensor's principal value of largest size. A coupling is the size of eQVzz/h, for the isotope's tabulated quadrupole moment Q (Stone, IAEA, INDC(NDS)-0833, 2021). A site's number counts its element's sites in the structure's order.", "Spin–orbit coupling is left out, which can move the gradients at and beside Ir. In our tests it moved some heavy elements' by next to nothing, and Bi's in Bi₂Se₃ by over half."], "caution": "Some of these results are doubtful; see the notes after them.", "structure": {"origin_choice": 2, "cell": {"a": 4.23, "c": 10.083}, "sites": [["Ca", "2c", 0.25, 0.25, 0.2386], ["Ir", "2a", 0.75, 0.25, 0], ["Ir", "2c", 0.25, 0.25, 0.6303], ["Al", "2b", 0.75, 0.25, 0.5], ["Al", "2c", 0.25, 0.25, 0.8772]], "relaxed_in": "r²SCAN", "starting_structure": "a calculated one from the Open Quantum Materials Database"}, "values": {"sites": {"Ca": {"Vzz_1e21_V_per_m2": 0.07, "asymmetry": 0.0, "isotope": "43Ca", "quadrupole_coupling_size_MHz": 0.073, "highest_NQR_line_MHz": 0.016}, "Ir1": {"Vzz_1e21_V_per_m2": 31.1, "asymmetry": 0.0, "Vzz_axis": "along c", "isotope": "191Ir", "quadrupole_coupling_size_MHz": 613, "highest_NQR_line_MHz": 306}, "Ir2": {"Vzz_1e21_V_per_m2": -5.78, "asymmetry": 0.0, "Vzz_axis": "along c (towards a neighbouring Al)", "isotope": "191Ir", "quadrupole_coupling_size_MHz": 114, "highest_NQR_line_MHz": 57.0}, "Al1": {"Vzz_1e21_V_per_m2": 0.07, "asymmetry": 0.0, "isotope": "27Al", "quadrupole_coupling_size_MHz": 0.243, "highest_NQR_line_MHz": 0.073}, "Al2": {"Vzz_1e21_V_per_m2": -0.6, "asymmetry": 0.0, "isotope": "27Al", "quadrupole_coupling_size_MHz": 2.12, "highest_NQR_line_MHz": 0.637}}}, "ground_state": {"method": "r²SCAN", "program": "our DFT code", "energy_above_hull_meV_per_atom": 31, "magnetic_order": "none"}, "repeats": [{"of": "a calculation of field gradients", "report": ["Electric field gradients at Ir, by VASP in r²SCAN, for the crystal at rest. Vzz is the tensor's principal value of largest size, in 10²¹ V/m², and η its asymmetry. C_Q is the size of eQVzz/h, for ¹⁹¹Ir, which has spin 3/2 and Q = +816 mb. Every atom is held where it was in our DFT code's calculation of the field gradients.", "Ir1: Vzz = +39.0 along c and η = 0, so ¹⁹¹Ir has C_Q = 770 MHz and its NQR line at 385 MHz.", "Ir2: Vzz = −7.69 along c (towards a neighbouring Al) and η = 0, so ¹⁹¹Ir has C_Q = 152 MHz and its NQR line at 75.8 MHz.", "Of these sites Ir1 counts, since its gradient is the largest.", "Vzz at other sites: Ca +0.08, Al1 +0.07, Al2 −0.52.", "Spin–orbit coupling is left out, which can move the gradients at and beside Ir.", "The number of sites follows from the structure, which the repeat holds, so it isn't checked.", "In our repeats of about 150 crystals, VASP's gradients of over 10²¹ V/m² at Os to Hg differed in size from those of our DFT code by a median 19%, and were the larger four times in five."]}], "notes_on_the_results": {"notes": ["By Löwdin's projections in our DFT code, Ir1's d orbitals hold 8.25 electrons, and dxy + dx²−y² − (dxz + dyz)/2 − dz² is −0.17, with z along the axis of Vzz; Ir2's d orbitals hold 8.36 electrons, and dxy + dx²−y² − (dxz + dyz)/2 − dz² is +0.03, with z along the axis of Vzz. These counts move charge from anions to cations, so they compare only between sites with like neighbours, and to about 0.03 electron. A positive imbalance makes Vzz more positive, but uneven p orbitals, which aren't counted, often outweigh it.", "The gradient at Ir1 and Ir2 is less sure than the known error says.", "At Ca, Al1 and Al2, a coarser mesh of k-points may change the gradient by up to a quarter, or by 0.04 × 10²¹ V/m² where it is small."]}, "run_times": {"this_property": ["Our DFT code, r²SCAN single point with electric field gradients (10 atoms, 2,250 k-points): 1.9 min on 4 vCPUs (Intel Xeon).", "Our DFT code, r²SCAN single point with electric field gradients on a coarser k-mesh as a check (10 atoms, 1,024 k-points): 16 s on 4 vCPUs (Intel Xeon).", "Our DFT code, r²SCAN single point (10 atoms, 486 k-points): 18 s on 4 vCPUs (AMD EPYC).", "Together these used 10 vCPU-minutes."]}}